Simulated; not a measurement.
{"material": "amorphous Al₂O₃", "defect": "Re in place of Al", "method": "These results are calculated by density functional theory, in the hybrid HSE06 unless a key names another functional. The film is modelled by 6 periodic cells, with no surface, which were chosen from 8 for a low energy and a wide gap. First the learned potential PET-MAD-S 1.6 quenched them from the melt at about 60 K/ps, with springs to keep hot anions from pairing. r²SCAN then aged each by keeping whichever of over 100 local disturbances lowered it, and r²SCAN+rVV10 relaxed it to zero stress. Plain r²SCAN then relaxed its atoms once more. Each site is a random Al atom of a cell. The film only relaxes about the defect, and isn't melted or annealed with it, so an impurity that was there during growth may be bonded otherwise. Our plane-wave PAW DFT code relaxed each charge at fixed volume and spin, first in r²SCAN (500 eV) from distorted starts and from the neighbouring charges' structures, and then in HSE06 (450 eV) from the best of those, at the k-point (¼, ¼, ¼), with Γ too for the band edges. Spin–orbit coupling and zero-point motion are left out. Charged cells have Kumagai and Oba's correction, and vertical levels that of Gake et al., both in our own code, with the film's dielectric constants from perturbation theory in r²SCAN, at Γ in one to three of its cells.", "known_error": "In our tests, mostly on vacancies, H and main-group guests in oxides and nitrides, a site's thermodynamic level in HSE06 moved by 0.05 eV in VASP at the same structures (root mean square), by 0.2 in a cell four times as large, and by 0.2 with 60% more starts, which moved a mean of six sites by 0.1. Most hardly moved, and a few by 1 eV or more. Those starts moved HSE06's vertical levels by 0.4 eV, and formation energies in both HSE06 and r²SCAN by 0.2, apart from two sites in Si₃N₄. Where we compared them, HSE06's gaps of such cells lay from about 1.5 eV under measured ones (SiO₂ and AlN) to about 1 over (Nb₂O₅), so whether a level near an edge is in a real film's gap isn't settled.", "check_against_measurements": "In HSE06, eleven vertical levels in amorphous oxides were 0.9 eV from measured absorption, photoemission and detrapping energies (root mean square), which misses our bar of 0.6, though an absorption also has the attraction that these leave out. The error in a change was 1.2 eV, against 2.1 for predicting none. HSE06's thermodynamic levels in two silicate glasses failed against redox potentials in melts: under 80% of pairs were in order, and changes were worse than predicting none. A melt compensates each charge and these cells don't, and the errors follow the defect's charge, by about 1 eV for each unit.", "definitions": "A level is the Fermi level at which two relaxed charges are equal in energy, whatever barrier lies between them. A vertical level keeps the atoms of its first charge, and has no attraction between electron and hole. Each method's edges are its own highest filled and lowest empty levels of the same cell with nothing added. They can be tail states, and they and the film's own traps can lie on the miscoordinated atoms that a fast quench leaves. U is the level at which a charge gains an electron less that at which it loses one. It is given only at sites where every carrier is on or beside the defect, and the spin on the Re changes in both steps with no bond between anions made or broken, so its mean needn't be the difference of the mean levels. A carrier counts as spread if under about half of it lies in a sphere of 15 atoms' volume. So small a cell can't hold a shallow, hydrogen-like state. A state with no unpaired electron is spin-restricted. Each method has its own state of each charge, which is the lowest that it found, except that one with a spread carrier has to be 0.7 eV lower to count, and one with a carrier trapped elsewhere 0.5 eV. Charges that weren't tried can be lower, as the film itself can trap further carriers. A bond is any contact within 0.45 Å of the covalent radii's sum that no third atom bridges at over 80°. Formation energies have the Fermi level at the method's own valence edge, and exchange atoms with hcp Re and fcc Al. They leave out what the glass itself gained, where undoing the defect shows a gain. If the Re held all the change, its formal valence would be the charge plus 3. An atom's spin or share is that in its Voronoi cell.", "charges_tried": ["+3", "+2", "+1", "0", "−1"], "charges_left_out_as_too_large_for_the_cell": ["+4"], "site": "2 of 6", "place_angstrom": [8.29, 5.3, 4.63], "bonds_of_the_Al_that_was_there_in_r2scan": "O at 1.73, O at 1.75, O at 1.79, O at 1.79 Å", "the_host_cells_atoms_by_number_of_bonds_in_r2scan": {"Al": {"4": 15, "5": 23, "6": 6}, "O": {"3": 53, "4": 13}}, "structure_before_relaxing_made_from_the_r2scan_host": {"lattice_angstrom": [[10.613, 0.201, -0.081], [0.205, 10.437, 0.081], [-0.082, 0.079, 10.507]], "positions_angstrom": {"Al1": [0.09, 1.56, 0.84], "Al2": [10.36, 4.73, 2.03], "Al3": [6.08, 9.12, 5.41], "Al4": [9.08, 7.19, 0.72], "Al5": [10.92, 10.19, 6.19], "Al6": [1.1, 4.56, 4.69], "Al7": [6.62, 8.23, 0.24], "Al8": [9.06, 8.56, 5.36], "Al9": [1.17, 6.33, 0.69], "Al10": [4.14, 3.89, 6.07], "Al11": [7.08, 5.2, 1.77], "Al12": [8.58, 2.74, 2.85], "Al13": [2.58, 0.48, 10.49], "Al14": [9.51, 4.34, 10.03], "Al15": [2.22, 7.5, 3.26], "Al16": [2.23, 0.08, 2.8], "Al17": [2.49, 2.92, 2.47], "Al18": [5.13, 1.25, 6.06], "Al19": [7.21, 7.86, 8.08], "Al20": [0.53, 5.56, 7.91], "Al21": [8.42, 10.6, 7.16], "Al22": [1.73, 3.21, 9.79], "Al23": [7.7, 0.56, 4.2], "Al24": [4.94, 3.39, 0.65], "Al25": [4.23, 6.46, 1.15], "Al26": [4.42, 6.78, 4.52], "Al27": [8.57, 10.39, 1.24], "Al28": [3.4, 0.84, 7.99], "Al29": [3.11, 9.39, 5.75], "Al30": [7.22, 7.48, 3.51], "Al31": [3.38, 5.25, 9.05], "Al32": [4.31, 8.61, 8.99], "Al33": [5.32, 0.55, 1.58], "Al34": [9.28, 2.84, 5.79], "Al35": [1.35, 7.0, 5.89], "Al36": [0.6, 8.96, 0.97], "Al37": [8.89, 1.88, 8.99], "Al38": [0.77, 8.59, 8.83], "Al39": [8.07, 4.79, 7.88], "Al40": [5.87, 0.5, 9.29], "Al41": [1.98, 2.05, 5.36], "Al42": [5.67, 2.74, 3.42], "Al43": [5.21, 6.2, 7.2], "O44": [8.32, 8.74, 7.01], "O45": [2.55, 9.13, 3.89], "O46": [5.61, 7.96, 4.1], "O47": [4.9, 7.86, 0.37], "O48": [7.68, 9.16, 4.2], "O49": [2.32, 1.61, 3.64], "O50": [1.3, 4.11, 2.92], "O51": [4.42, 4.56, 7.69], "O52": [2.65, 3.84, 5.13], "O53": [8.09, 3.51, 9.12], "O54": [4.93, 5.49, 5.53], "O55": [3.56, 0.18, 1.6], "O56": [6.92, 5.65, 3.52], "O57": [7.93, 7.68, 9.81], "O58": [6.89, 6.04, 7.9], "O59": [4.64, 10.19, 5.4], "O60": [0.76, 0.08, 1.77], "O61": [8.58, 7.0, 4.72], "O62": [9.1, 1.82, 7.19], "O63": [3.36, 1.94, 6.51], "O64": [9.35, 4.43, 3.54], "O65": [6.83, 9.94, 0.89], "O66": [7.57, 0.63, 8.7], "O67": [8.4, 4.39, 6.17], "O68": [5.33, 2.82, 5.15], "O69": [6.1, 9.01, 8.99], "O70": [10.71, 7.76, 10.08], "O71": [4.14, 6.87, 8.51], "O72": [3.13, 7.54, 5.64], "O73": [3.75, 6.57, 2.88], "O74": [10.49, 2.8, 9.6], "O75": [10.85, 8.54, 5.49], "O76": [1.85, 2.16, 0.93], "O77": [9.48, 8.92, 1.32], "O78": [8.15, 2.31, 4.53], "O79": [1.4, 6.33, 4.22], "O80": [1.78, 4.55, 8.55], "O81": [2.77, 6.14, 10.64], "O82": [0.5, 5.4, 6.19], "O83": [0.35, 2.83, 5.37], "O84": [1.73, 7.82, 1.67], "O85": [5.88, 7.9, 6.69], "O86": [1.59, 0.27, 5.76], "O87": [7.36, 7.29, 1.71], "O88": [10.36, 6.49, 1.81], "O89": [0.6, 4.6, 0.35], "O90": [8.48, 0.91, 2.59], "O91": [5.16, 1.19, 7.84], "O92": [9.6, 5.42, 8.55], "O93": [9.32, 0.88, 0.03], "O94": [9.36, 10.47, 5.44], "O95": [4.26, 3.12, 2.33], "O96": [1.21, 7.22, 7.77], "O97": [6.96, 3.41, 2.33], "O98": [9.81, 3.02, 1.61], "O99": [6.74, 0.37, 5.86], "O100": [2.28, 1.61, 9.1], "O101": [5.49, 5.13, 0.93], "O102": [5.94, 1.0, 3.18], "O103": [5.6, 1.76, 0.26], "O104": [8.56, 5.19, 0.74], "O105": [3.3, 9.5, 7.62], "O106": [3.5, 3.78, 10.14], "O107": [4.25, 10.33, 9.73], "O108": [1.6, 9.6, 10.1], "O109": [10.49, 9.99, 7.86], "Re110": [8.29, 5.3, 4.63]}}, "gap_in_hse06_ev": 5.55, "gap_in_r2scan_ev": 4.45, "levels": [{"charges": "+3/+2", "above_valence_edge_in_hse06_ev": 0.38, "below_conduction_edge_in_hse06_ev": 5.18, "above_valence_edge_in_r2scan_ev": -0.27}, {"charges": "+2/+1", "above_valence_edge_in_hse06_ev": 1.74, "below_conduction_edge_in_hse06_ev": 3.81, "above_valence_edge_in_r2scan_ev": 1.04}, {"charges": "+1/0", "above_valence_edge_in_hse06_ev": 3.29, "below_conduction_edge_in_hse06_ev": 2.26, "above_valence_edge_in_r2scan_ev": 2.46}, {"charges": "0/−1", "above_valence_edge_in_hse06_ev": 3.76, "below_conduction_edge_in_hse06_ev": 1.79, "above_valence_edge_in_r2scan_ev": 2.89}], "vertical_levels": [{"from_charge": "+3", "to_charge": "+2", "above_valence_edge_in_hse06_ev": 1.77, "below_conduction_edge_in_hse06_ev": 3.79}, {"from_charge": "+2", "to_charge": "+3", "above_valence_edge_in_hse06_ev": -0.96, "below_conduction_edge_in_hse06_ev": 6.51, "notes_on_hse06": ["Here it lies within the valence band."]}, {"from_charge": "+2", "to_charge": "+1", "above_valence_edge_in_hse06_ev": 3.26, "below_conduction_edge_in_hse06_ev": 2.3}, {"from_charge": "+1", "to_charge": "+2", "above_valence_edge_in_hse06_ev": -0.13, "below_conduction_edge_in_hse06_ev": 5.68, "notes_on_hse06": ["Here it lies within the valence band."]}, {"from_charge": "+1", "to_charge": "0", "above_valence_edge_in_hse06_ev": 4.75, "below_conduction_edge_in_hse06_ev": 0.8}, {"from_charge": "0", "to_charge": "+1", "above_valence_edge_in_hse06_ev": 1.66, "below_conduction_edge_in_hse06_ev": 3.89}, {"from_charge": "0", "to_charge": "−1", "above_valence_edge_in_hse06_ev": 5.9, "below_conduction_edge_in_hse06_ev": -0.34, "notes_on_hse06": ["Here it lies within the conduction band."]}, {"from_charge": "−1", "to_charge": "0", "above_valence_edge_in_hse06_ev": 2.24, "below_conduction_edge_in_hse06_ev": 3.31}], "u_by_charge_in_hse06_ev": {"+2": 1.36, "+1": 1.55, "0": 0.46}, "states_in_hse06": [{"charge": "+3", "unpaired_electrons": 1, "carriers": "on or beside the defect", "lowest_of_the_charges_tried_at_fermi_levels": "below 0.38 eV", "formation_energy_in_r2scan_ev": 4.83, "correction_included_in_hse06_ev": 2.71, "bonds_of_the_added_Re": "O at 1.72, O at 1.75, O at 1.85, O at 1.88, O at 2.03 Å", "atoms_with_most_spin": [{"atom": "Re110", "spin": 0.72}], "other_minima": [{"uncorrected_energy_over_this_in_hse06_ev": 0.6, "unpaired_electrons": 3, "carriers": "some trapped elsewhere in the film"}], "unpaired_electrons_tried_in_either_method": [1, 3], "starts": {"HSE06": 2, "r²SCAN": 15}, "largest_force_ev_per_angstrom": 0.032, "relaxed_positions_of_atoms_that_moved_over_0.15_angstrom": {"Al2": [10.55, 4.78, 1.95], "Al3": [6.03, 9.09, 5.55], "Al8": [8.99, 8.27, 5.51], "Al11": [7.1, 5.18, 1.62], "Al12": [8.45, 2.53, 2.6], "Al21": [8.52, 10.6, 7.3], "Al23": [7.62, 0.34, 4.18], "Al34": [9.5, 2.28, 5.69], "Al37": [8.79, 1.95, 9.11], "Al39": [7.96, 4.82, 8.1], "O48": [7.91, 8.99, 4.24], "O53": [8.02, 3.56, 9.3], "O56": [7.02, 5.46, 3.51], "O58": [6.82, 6.08, 8.04], "O61": [8.3, 6.75, 4.98], "O62": [8.98, 1.92, 7.3], "O64": [9.79, 4.95, 3.78], "O65": [6.82, 9.85, 1.04], "O67": [8.1, 4.41, 6.35], "O75": [10.7, 8.53, 5.41], "O78": [8.36, 2.89, 4.38], "O90": [8.46, 0.8, 2.7], "O93": [9.17, 1.07, 0.23], "O94": [9.45, 10.93, 5.37], "O98": [9.9, 3.07, 1.85], "O108": [1.47, 9.69, 10.06], "O109": [10.39, 10.01, 7.74], "Re110": [8.33, 4.9, 4.68]}}, {"charge": "+2", "unpaired_electrons": 2, "carriers": "on or beside the defect", "lowest_of_the_charges_tried_at_fermi_levels": "above 0.38 eV and below 1.74 eV", "formation_energy_in_r2scan_ev": 4.56, "correction_included_in_hse06_ev": 1.36, "bonds_of_the_added_Re": "O at 1.77, O at 1.84, O at 1.87, O at 1.93, O at 2.09 Å", "atoms_with_most_spin": [{"atom": "Re110", "spin": 1.45}, {"atom": "O64", "spin": 0.15, "from_the_added_atom_angstrom": 1.8, "bonds": "Re at 1.77, Al at 1.92, Al at 2.09 Å"}, {"atom": "O61", "spin": 0.1, "from_the_added_atom_angstrom": 1.9, "bonds": "Al at 1.73, Al at 1.88, Re at 1.93 Å"}], "other_minima": [{"uncorrected_energy_over_this_in_hse06_ev": 0.3, "unpaired_electrons": 0}], "unpaired_electrons_tried_in_either_method": [0, 2], "starts": {"HSE06": 2, "r²SCAN": 13}, "largest_force_ev_per_angstrom": 0.039, "relaxed_positions_of_atoms_that_moved_over_0.15_angstrom": {"Al2": [10.5, 4.78, 2.0], "Al8": [8.98, 8.25, 5.5], "Al12": [8.44, 2.52, 2.59], "Al21": [8.53, 10.58, 7.33], "Al23": [7.67, 0.42, 4.24], "Al34": [9.39, 2.42, 5.78], "Al37": [8.79, 1.94, 9.13], "O48": [7.83, 9.04, 4.3], "O53": [8.04, 3.57, 9.28], "O56": [6.93, 5.51, 3.45], "O61": [8.31, 6.77, 4.9], "O62": [9.03, 1.85, 7.37], "O64": [9.79, 4.9, 3.78], "O67": [8.37, 4.17, 6.34], "O75": [10.69, 8.55, 5.41], "O78": [8.27, 2.79, 4.35], "O90": [8.45, 0.78, 2.69], "O93": [9.18, 1.06, 0.23], "O94": [9.44, 10.98, 5.41], "O97": [6.92, 3.35, 2.18], "O98": [9.88, 3.06, 1.83], "Re110": [8.24, 4.86, 4.64]}}, {"charge": "+1", "unpaired_electrons": 3, "carriers": "on or beside the defect", "lowest_of_the_charges_tried_at_fermi_levels": "above 1.74 eV and below 3.29 eV", "formation_energy_in_r2scan_ev": 5.59, "correction_included_in_hse06_ev": 0.43, "bonds_of_the_added_Re": "O at 1.91, O at 1.97, O at 1.99, O at 2.00, O at 2.16 Å", "atoms_with_most_spin": [{"atom": "Re110", "spin": 2.3}, {"atom": "O61", "spin": 0.15, "from_the_added_atom_angstrom": 1.9, "bonds": "Al at 1.84, Al at 1.90, Re at 1.91 Å"}, {"atom": "O67", "spin": 0.13, "from_the_added_atom_angstrom": 2.0, "bonds": "Al at 1.76, Al at 1.80, Re at 2.00 Å"}, {"atom": "O64", "spin": 0.13, "from_the_added_atom_angstrom": 2.0, "bonds": "Al at 1.92, Al at 1.95, Re at 1.99 Å"}], "other_minima": [{"uncorrected_energy_over_this_in_hse06_ev": 0.31, "unpaired_electrons": 1}], "unpaired_electrons_tried_in_either_method": [1, 3], "starts": {"HSE06": 3, "r²SCAN": 16}, "largest_force_ev_per_angstrom": 0.021, "relaxed_positions_of_atoms_that_moved_over_0.15_angstrom": {"Al2": [10.19, 4.82, 2.08], "Al4": [9.1, 7.35, 0.7], "Al10": [4.0, 3.64, 6.14], "Al11": [7.01, 5.04, 1.65], "Al21": [8.58, 10.53, 7.23], "Al23": [7.85, 0.54, 4.29], "Al26": [4.63, 6.76, 4.42], "Al30": [7.2, 7.64, 3.34], "Al42": [5.48, 2.65, 3.38], "O46": [5.63, 8.12, 4.03], "O50": [1.13, 4.13, 2.98], "O51": [4.26, 4.72, 7.46], "O54": [5.55, 5.6, 5.42], "O56": [6.64, 5.88, 3.15], "O61": [8.3, 6.9, 4.7], "O64": [9.04, 4.51, 3.59], "O65": [6.83, 10.05, 0.76], "O67": [8.36, 4.28, 6.35], "O72": [3.3, 7.44, 5.61], "O77": [9.55, 9.05, 1.26], "O87": [7.48, 7.59, 1.62], "O97": [6.86, 3.4, 2.48], "O101": [5.46, 5.07, 0.79], "O102": [5.8, 0.96, 3.13], "O106": [3.49, 3.78, 9.96], "Re110": [7.54, 5.15, 4.74]}}, {"charge": "0", "unpaired_electrons": 4, "carriers": "on or beside the defect", "lowest_of_the_charges_tried_at_fermi_levels": "above 3.29 eV and below 3.76 eV", "formation_energy_in_r2scan_ev": 8.06, "bonds_of_the_added_Re": "O at 1.97, O at 2.04, O at 2.06, O at 2.18, O at 2.19 Å", "atoms_with_most_spin": [{"atom": "Re110", "spin": 3.09}, {"atom": "O61", "spin": 0.18, "from_the_added_atom_angstrom": 2.2, "bonds": "Al at 1.75, Al at 1.81, Re at 2.19 Å"}, {"atom": "O67", "spin": 0.14, "from_the_added_atom_angstrom": 2.0, "bonds": "Al at 1.74, Al at 1.78, Re at 2.04 Å"}, {"atom": "O56", "spin": 0.12, "from_the_added_atom_angstrom": 2.0, "bonds": "Al at 1.77, Al at 1.87, Re at 1.97 Å"}], "other_minima": [{"uncorrected_energy_over_this_in_hse06_ev": 0.13, "unpaired_electrons": 2}], "unpaired_electrons_tried_in_either_method": [0, 2, 4], "starts": {"HSE06": 3, "r²SCAN": 20}, "largest_force_ev_per_angstrom": 0.024, "relaxed_positions_of_atoms_that_moved_over_0.15_angstrom": {"Al2": [10.17, 4.81, 2.1], "Al10": [4.01, 3.67, 6.13], "Al11": [7.01, 5.08, 1.64], "Al26": [4.61, 6.74, 4.41], "Al30": [7.23, 7.6, 3.38], "O50": [1.1, 4.11, 3.0], "O51": [4.27, 4.69, 7.52], "O54": [5.4, 5.53, 5.44], "O56": [6.55, 5.87, 3.16], "O61": [8.43, 6.99, 4.6], "O64": [8.96, 4.48, 3.51], "O65": [6.82, 10.04, 0.77], "O67": [8.35, 4.25, 6.36], "O72": [3.26, 7.45, 5.61], "O87": [7.45, 7.55, 1.63], "O101": [5.46, 5.1, 0.77], "Re110": [7.4, 5.05, 4.73]}}, {"charge": "−1", "unpaired_electrons": 3, "carriers": "on or beside the defect", "lowest_of_the_charges_tried_at_fermi_levels": "above 3.76 eV", "formation_energy_in_r2scan_ev": 10.94, "correction_included_in_hse06_ev": 0.0, "bonds_of_the_added_Re": "O at 1.97, O at 2.02, O at 2.03, O at 2.11, Al at 2.55 Å", "atoms_with_most_spin": [{"atom": "Re110", "spin": 2.34}, {"atom": "O61", "spin": 0.16, "from_the_added_atom_angstrom": 2.0, "bonds": "Al at 1.78, Al at 1.82, Re at 1.97 Å"}, {"atom": "O67", "spin": 0.14, "from_the_added_atom_angstrom": 2.0, "bonds": "Al at 1.75, Al at 1.75, Re at 2.02 Å"}, {"atom": "O64", "spin": 0.12, "from_the_added_atom_angstrom": 2.0, "bonds": "Al at 1.86, Al at 1.90, Re at 2.03, Al at 2.14 Å"}], "other_minima": [{"uncorrected_energy_over_this_in_hse06_ev": 0.37, "unpaired_electrons": 3}, {"uncorrected_energy_over_this_in_hse06_ev": 0.83, "unpaired_electrons": 5}], "unpaired_electrons_tried_in_either_method": [1, 3, 5], "starts": {"HSE06": 3, "r²SCAN": 19}, "largest_force_ev_per_angstrom": 0.014, "relaxed_positions_of_atoms_that_moved_over_0.15_angstrom": {"Al8": [9.09, 8.64, 5.23], "Al15": [2.44, 7.46, 3.4], "Al26": [5.06, 6.38, 4.01], "Al30": [7.28, 7.58, 3.33], "Al34": [9.31, 2.67, 5.81], "Al42": [5.53, 2.69, 3.39], "Al43": [5.13, 6.27, 7.08], "O56": [6.56, 5.87, 3.31], "O61": [8.88, 7.24, 4.15], "O62": [9.16, 1.66, 7.22], "O64": [8.77, 4.6, 3.16], "O67": [8.61, 4.17, 6.37], "O72": [3.04, 7.64, 5.85], "O73": [3.83, 6.47, 2.76], "O79": [1.53, 6.32, 4.34], "O82": [0.27, 5.56, 6.28], "O84": [1.75, 7.75, 1.82], "O87": [7.46, 7.42, 1.58], "O97": [6.79, 3.34, 2.29], "Re110": [9.22, 5.46, 4.94]}}]}